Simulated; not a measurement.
{"formula": "Zr2Ni", "space_group": "C2/m", "property": "electric field gradients and quadrupole couplings", "method": {"name": "r²SCAN", "program": "our DFT code", "known_error": "In our tests on 74 crystals, 83 quadrupole couplings of various elements lay typically 10% from the measured ones, and within 25% four times in five, though small ones can be far off."}, "notes": ["The gradients are for atoms at rest. Vzz is the tensor's principal value of largest size. A coupling is the size of eQVzz/h, for the isotope's tabulated quadrupole moment Q (Stone, IAEA, INDC(NDS)-0833, 2021). A site's number counts its element's sites in the structure's order.", "The gradient at Ni is less sure than the known error says. In our repeats of gradients over 0.3 × 10²¹ V/m² that passed our other checks, our DFT code's and VASP's sizes differed by over a quarter at 17 of 48 sites of Ni and 12 of 44 of Ir, against 4% of all others."], "caution": "Some of these results are doubtful; see the notes after them.", "structure": {"cell": {"a": 10.496, "b": 3.256, "c": 7.935, "beta": 123.75}, "sites": [["Zr", "4i", 0.0759, 0, 0.3565], ["Zr", "4i", 0.3379, 0, 0.9313], ["Ni", "4i", 0.3643, 0, 0.345]], "relaxed_in": "r²SCAN", "starting_structure": "a calculated one from the Alexandria database"}, "values": {"sites": {"Zr1": {"Vzz_1e21_V_per_m2": 2.48, "asymmetry": 0.37, "isotope": "91Zr", "quadrupole_coupling_size_MHz": 10.6, "highest_NQR_line_MHz": 3.09}, "Zr2": {"Vzz_1e21_V_per_m2": 5.98, "asymmetry": 0.73, "isotope": "91Zr", "quadrupole_coupling_size_MHz": 25.5, "highest_NQR_line_MHz": 7.04}, "Ni": {"Vzz_1e21_V_per_m2": 6.43, "asymmetry": 0.56, "Vzz_axis": "along b", "isotope": "61Ni", "quadrupole_coupling_size_MHz": 25.2, "highest_NQR_line_MHz": 13.2}}}, "ground_state": {"method": "r²SCAN", "program": "our DFT code", "energy_above_hull_meV_per_atom": 16, "magnetic_order": "none"}, "notes_on_the_results": {"notes": ["By Löwdin's projections, Ni's d orbitals hold 8.80 electrons, and dxy + dx²−y² − (dxz + dyz)/2 − dz² is −0.02, with z along the axis of Vzz. These counts move charge from anions to cations, so they compare only between sites with like neighbours, and to about 0.03 electron. A positive imbalance makes Vzz more positive, but uneven p orbitals, which aren't counted, often outweigh it.", "At Zr1 and Zr2, a coarser mesh of k-points may change the gradient by up to a quarter, or by 0.04 × 10²¹ V/m² where it is small.", "The remaining notes are on the crystal's structure and ground state.", "Another structure of this formula, a measured one (COD 1539772) in space group I4/mcm, lies 16 meV per atom below the crystal."]}, "run_times": {"this_property": ["Our DFT code, r²SCAN single point with electric field gradients, 2 runs (6 atoms): 13 s (1,701 k-points) and 52 s (3,888 k-points) on 16 vCPUs.", "Our DFT code, r²SCAN single point (6 atoms, 882 k-points): 38 s on 4 vCPUs (Intel Xeon).", "Together these used 20 vCPU-minutes."]}}